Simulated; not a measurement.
{"formula": "NaMgScCl6", "space_group": "P-31c", "property": "orbital make-up of the electronic states", "method": {"name": "r²SCAN+rVV10, with Löwdin's projections of the states", "program": "our DFT code", "known_error": "In our tests on 61 crystals, our DFT code and VASP agreed within 0.05 eV on a centre and 1 point on a share nine times in ten, but another choice of orbitals often changes a share by 10 to 60% of itself, and typically moves a centre by 0.1 eV, or by 0.3 for an early metal's d and 0.7 for a metal's p."}, "notes": ["Our DFT code projects the states on free atoms' orbitals, made orthogonal by Löwdin's method, and our own script averages over energy, so counts and shares are approximate.", "A shell's centre is the mean energy of the middle 80% of its filled states, over all its element's atoms, and its marks are the means around their 10% and 90% points. Its count includes its share of the bonds, so a formally empty shell has one too.", "Energies are from the valence-band top, and states are counted down to −17 eV. A shell may have gaps between its marks, so its centre is a mean and needn't be a level. Weight in a distant band can pull a mark far out, and the centre too.", "The shares of the highest filled and the lowest empty state are means over any states that are degenerate with them. Those within 0.3 eV can differ, since a flatter band nearby can outweigh that state.", "The rest of the states lies in shells that aren't named, such as most elements' outer s, or in no orbital, as between the atoms. Most metals' empty p shells aren't projected on, so their neighbours' counts and shares take in part of that weight.", "The d shell of Sc is wide enough to take in part of the neighbours' states, so its weight in the filled states can be too high.", "The remaining notes are on the crystal's structure and ground state.", "The gap of a halide in r²SCAN+rVV10 is typically 25 to 35% too narrow, by our tests."], "values": {"filled_shells": {"Sc 3d": {"electrons_per_atom": 1.5, "centre_eV": null, "lower_mark_eV": null, "upper_mark_eV": -0.9}, "Cl 3p": {"electrons_per_atom": 5.6, "centre_eV": -1.38, "lower_mark_eV": -2.7, "upper_mark_eV": -0.3}}, "shares_within_0.3_eV_of_the_valence_band_top_percent": {"Cl 3p": 99, "Sc 3d": 1, "the rest": 1}, "shares_within_0.3_eV_of_the_conduction_band_bottom_percent": {"Sc 3d": 87, "Cl 3p": 9, "the rest": 4}, "shares_of_the_highest_filled_state_percent": {"Cl 3p": 100}, "shares_of_the_lowest_empty_state_percent": {"Sc 3d": 87, "Cl 3p": 7, "the rest": 7}}, "structure": {"cell": {"a": 6.388, "c": 12.036}, "sites": [["Na", "2b", 0, 0, 0], ["Mg", "2c", "1/3", "2/3", 0.25], ["Sc", "2d", "2/3", "1/3", 0.25], ["Cl", "12i", 0.0006, 0.3581, 0.6331]], "relaxed_in": "r²SCAN+rVV10", "starting_structure": "a calculated one from the Alexandria database"}, "ground_state": {"method": "r²SCAN+rVV10", "program": "our DFT code", "energy_above_hull_meV_per_atom": 0, "magnetic_order": "none"}, "notes_on_the_results": {"notes": ["Part of Sc 3d lies far down, among the s bands, which pull its lower mark down to −10.9 eV, and can pull its centre too, which comes out at −2.52 eV, so neither is given as a value."]}, "run_times": {"this_property": ["Our DFT code, r²SCAN+rVV10 single point with density of states (18 atoms, 75 k-points, 500-point k-mesh for the density of states): 41 s on 16 vCPUs (Intel Xeon)."]}}